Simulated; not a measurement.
{"formula": "Y2Ir2Al", "space_group": "C2/c", "property": "Bader charges", "method": {"name": "r²SCAN, with Bader's analysis of the density", "program": "our DFT code", "known_error": "In our tests on over 100 crystals, our DFT code's and VASP's mean charges of an element differed by 0.01 e in the median, and by about 0.3 e at most, in perchlorates, where our DFT code's match a calculation with all the electrons."}, "notes": ["A Bader charge is not an oxidation state: in a salt it's usually smaller, and in an alloy it also counts how the atoms share the space.", "Our own script averages the atoms' charges, and gives any maximum of the density on a bond between two like atoms of a non-metal or metalloid to those atoms.", "Electrons between the atoms, as in an electride, count as an atom's unless the density has a maximum there.", "The values leave out spin–orbit coupling."], "structure": {"cell": {"a": 10.043, "b": 5.472, "c": 7.62, "beta": 103.46}, "sites": [["Y", "8f", 0.1463, 0.1464, 0.1478], ["Ir", "8f", 0.1337, 0.3576, 0.5072], ["Al", "4e", 0, 0.6186, 0.25]], "relaxed_in": "r²SCAN", "starting_structure": "a calculated one from the Alexandria database"}, "values": {"mean_charges_e": {"Y": 1.69, "Ir": -2.43, "Al": 1.48}, "mean_basin_volumes_Å3": {"Y": 15.5, "Ir": 30.2, "Al": 10.5}}, "ground_state": {"method": "r²SCAN", "program": "our DFT code", "energy_above_hull_meV_per_atom": 8, "magnetic_order": "none"}, "notes_on_the_results": {"notes": ["The remaining notes are on the crystal's structure and ground state.", "The crystal lies 8 meV per atom above another structure of this formula, one from OQMD in space group Immm."]}, "run_times": {"this_property": ["Our DFT code, r²SCAN single point with Bader charges (10 atoms, 450 k-points): 21 s on 16 vCPUs (AMD EPYC)."]}}